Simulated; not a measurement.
{"formula": "Dy2Au2In", "space_group": "P4/mbm", "property": "electric field gradients and quadrupole couplings", "method": {"name": "r²SCAN", "program": "our DFT code", "known_error": "These runs use's own PAW data, which differ from the ground state's."}, "notes": ["The gradients are for atoms at rest. Vzz is the tensor's principal value of largest size. A coupling is the size of eQVzz/h, for the isotope's tabulated quadrupole moment Q (Stone, IAEA, INDC(NDS)-0833, 2021).", "Spin–orbit coupling is left out, which can move the gradients at and beside Au and In. In our tests it moved some heavy elements' by next to nothing, and Bi's in Bi₂Se₃ by over half.", "In our tests on five metals of lanthanides with 4f in the core, each relaxed in both codes, our DFT code's and VASP's gradients at atoms other than the lanthanide and Pt differed by up to a quarter, and small ones and their asymmetries by more.", "Any hyperfine field from the 4f moments of Dy is left out.", "The remaining notes are on the crystal's structure and ground state.", "Dy is calculated as trivalent, with its 4f electrons held in the core, so their moment and levels are left out. Its PAW file is pslibrary's, regenerated with an added f projector that was set by agreement with VASP.", "The ground state's values with spin–orbit coupling are our DFT code's without it, plus the changes that VASP finds in r²SCAN, since our DFT code can't add it with our PAW files that hold 4f electrons in the core."], "caution": "Some of these results are doubtful; see the notes after them.", "structure": {"cell": {"a": 7.908, "c": 3.7}, "sites": [["Dy", "4g", 0.1694, 0.6694, 0], ["Au", "4h", 0.3714, 0.8714, 0.5], ["In", "2b", 0, 0, 0.5]], "relaxed_in": "r²SCAN", "starting_structure": "a measured one from the Crystallography Open Database"}, "values": {"sites": {"Dy": {"Vzz_1e21_V_per_m2": null}, "Au": {"Vzz_1e21_V_per_m2": 20.2, "asymmetry": 0.62, "Vzz_axis": "along c", "isotope": "197Au", "quadrupole_coupling_size_MHz": 267, "highest_NQR_line_MHz": 142}, "In": {"Vzz_1e21_V_per_m2": 6.92, "asymmetry": 0.0, "isotope": "115In", "quadrupole_coupling_size_MHz": 129, "highest_NQR_line_MHz": 21.5}}}, "ground_state": {"method": "r²SCAN", "program": "our DFT code", "energy_above_hull_meV_per_atom": 0, "magnetic_order_without_4f_moments": "none"}, "notes_on_the_results": {"notes": ["In 10²¹ V/m², Vzz comes out as +10.5 (asymmetry 0.77) at Dy. That isn't given as a value, since the 4f electrons are frozen as a round shell, which leaves out their own gradient.", "By Löwdin's projections in our DFT code, Au's d orbitals hold 9.55 electrons, and dxy + dx²−y² − (dxz + dyz)/2 − dz² is 0.00, with z along the axis of Vzz. These counts move charge from anions to cations, so they compare only between sites with like neighbours, and to about 0.03 electron. A positive imbalance makes Vzz more positive, but uneven p orbitals, which aren't counted, often outweigh it.", "The gradient at Au is less sure than the known error says. Those of linear gold(I) were 11 to 38% too small, and those of square-planar gold(III) up to 1.9 mm/s off, most of all where the measured one is near zero.", "At In, a coarser mesh of k-points may change the gradient by up to a quarter, or by 0.04 × 10²¹ V/m² where it is small."]}, "run_times": {"this_property": ["Our DFT code, r²SCAN single point with electric field gradients (10 atoms, 1,782 k-points): 3.0 min on 4 vCPUs (Intel Xeon).", "Our DFT code, r²SCAN single point with electric field gradients on a coarser k-mesh as a check (10 atoms, 792 k-points): 45 s on 4 vCPUs (Intel Xeon).", "Our DFT code, r²SCAN single point (10 atoms, 400 k-points): 29 s on 4 vCPUs (AMD EPYC).", "Together these used 17 vCPU-minutes."]}}